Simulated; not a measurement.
{"series": "a molecule that takes the H off one passivated site (at H106, a dangling bond on Si, backed by two Si and one Ge (a centre of the Pb family)) in a stack of SiO₂ on strained Si₀.₇₅Ge₀.₂₅(001), by the molecule", "what_changes": "the molecule", "about": "These values are gathered from the members' own records, and the series may have further members that aren't given here. A pair of members is compared in the methods that have both. The methods disagree on it if two put it in opposite orders, each by more than any stated margin, and it's otherwise too close to tell if one is within that margin. Signs are counted likewise. A percentage is null where the mean size is within the margin. Agreement between methods doesn't show that they're right.", "quantities": [{"quantity": "the barrier from the start, in eV", "methods_and_checks": [{"for": ["HCl", "HF"], "about": "Plane-wave PAW DFT, with waves that fade out about a cutoff of 510 eV and end at 561, the one k-point (¼, ¼, ¼) and 0.01 eV of Gaussian smearing. A learned potential proposed each route, and r²SCAN and HSE06 each relaxed its ends and its elastic band, unless a member's note says otherwise. The other hybrids are single points on HSE06's path, and the other functionals on r²SCAN's. Each member has its own lowest route, so the partner atoms can differ, as well as what the series changes. A route has a start and an end. Each is this route's own local minimum, with the reactants or the products side by side, and their lowest form can lie well under it. A site alone was relaxed once from the clean stack's structure, with no search for lower forms. Against 10 measured activation energies of H₂'s reaction with dangling bonds and of the H's loss, with zero-point terms, HSE06 was 0.35 eV off on average (16% of their size). That missed our marks, but beat predicting no change between like cases. The others' mean misses were: HISS 0.36 eV (17%), r²SCAN 0.39 eV (18%). At the Si and Ge of a channel, its barriers counted from H₂ in the gas were on average 0.33 eV too low (21%), and its energies to free an H atom 0.48 eV too high (18%). Some of the measured barriers count from H₂ dissolved in the oxide, which could move that first error by 0.1 eV (6%) either way. Those are all in Si, SiGe, SiC or SiO₂, and no other material's, passivant's or step's energy was checked. On SiO₂ on strained Si₀.₇₅Ge₀.₂₅(001): The disorder of so small a cell leaves a built-in field of about 0.5 V/nm in the film, in HSE06, which shifts its levels with depth. The alloy's order has two planes of pure Si and two of half Ge in turn, which a trend with depth will follow. The three planes beside interface 2 have no Ge."}, {"for": ["H₂", "H₂O", "H₂S", "NH₃"], "about": "Plane-wave PAW DFT, with waves that fade out about a cutoff of 510 eV and end at 561, the one k-point (¼, ¼, ¼) and 0.01 eV of Gaussian smearing. A learned potential proposed each route, and r²SCAN and HSE06 each relaxed its ends and its elastic band, unless a member's note says otherwise. The other hybrids are single points on HSE06's path, and the other functionals on r²SCAN's. Each member has its own lowest route, so the partner atoms can differ, as well as what the series changes. A route has a start and an end. Each is this route's own local minimum, with the reactants or the products side by side, and their lowest form can lie well under it. Against 10 measured activation energies of H₂'s reaction with dangling bonds and of the H's loss, with zero-point terms, HSE06 was 0.35 eV off on average (16% of their size). That missed our marks, but beat predicting no change between like cases. The others' mean misses were: HISS 0.36 eV (17%), r²SCAN 0.39 eV (18%). At the Si and Ge of a channel, its barriers counted from H₂ in the gas were on average 0.33 eV too low (21%), and its energies to free an H atom 0.48 eV too high (18%). Some of the measured barriers count from H₂ dissolved in the oxide, which could move that first error by 0.1 eV (6%) either way. Those are all in Si, SiGe, SiC or SiO₂, and no other material's, passivant's or step's energy was checked. On SiO₂ on strained Si₀.₇₅Ge₀.₂₅(001): The disorder of so small a cell leaves a built-in field of about 0.5 V/nm in the film, in HSE06, which shifts its levels with depth. The alloy's order has two planes of pure Si and two of half Ge in turn, which a trend with depth will follow. The three planes beside interface 2 have no Ge."}], "members": [{"member": "HCl", "HSE06": 0.95, "HISS": 1.08, "r²SCAN": 0.86, "r²SCAN+rVV10": 0.86, "RPBE": 0.81}, {"member": "HF", "note": "In r²SCAN another route's end, with the products placed otherwise, lies 0.11 eV under this one's, so the barrier from there is that much higher.", "HSE06": 1.61, "HISS": 1.76, "r²SCAN": 1.52, "r²SCAN+rVV10": 1.52, "RPBE": 1.4}, {"member": "H₂", "HSE06": 2.52, "HISS": 2.71, "r²SCAN": 2.5, "r²SCAN+rVV10": 2.49, "RPBE": 2.41}, {"member": "H₂O", "note": "In HSE06 and r²SCAN the program warned that an end may lie above its minimum, which would make the barrier from it too low. In r²SCAN another route's start, with the reactants placed otherwise, lies 0.27 eV under this one's, so the barrier from there is that much higher.", "HSE06": 1.42, "HISS": 1.6, "r²SCAN": 1.39, "r²SCAN+rVV10": 1.39, "RPBE": 1.26}, {"member": "H₂S", "note": "In r²SCAN another route's start, with the reactants placed otherwise, lies 0.14 eV under this one's, so the barrier from there is that much higher. In r²SCAN another route's end, with the products placed otherwise, lies 0.78 eV under this one's, so the barrier from there is that much higher.", "HSE06": 1.23, "HISS": 1.42, "r²SCAN": 1.15, "r²SCAN+rVV10": 1.15, "RPBE": 1.05}, {"member": "NH₃", "HSE06": 1.39, "HISS": 1.54, "r²SCAN": 1.44, "r²SCAN+rVV10": 1.42, "RPBE": 1.29}], "agreement": {"margin": 0.05, "all methods": {"on_each_member's_sign": {"agree": 6, "disagree": 0}, "on_each_pair's_order": {"agree": 14, "disagree": 0, "too_close_to_tell": 1}}, "HISS against HSE06": {"on_each_member's_sign": {"agree": 6, "disagree": 0}, "on_each_pair's_order": {"agree": 14, "disagree": 0, "too_close_to_tell": 1}, "mean_difference": 0.165, "mean_absolute_difference_as_percent_of_the_mean_size": 10.9, "mean_absolute_difference_in_changes_between_members_as_percent_of_their_mean_size": 5.0}, "r²SCAN against HSE06": {"on_each_member's_sign": {"agree": 6, "disagree": 0}, "on_each_pair's_order": {"agree": 14, "disagree": 0, "too_close_to_tell": 1}, "mean_difference": -0.0433, "mean_absolute_difference_as_percent_of_the_mean_size": 3.9, "mean_absolute_difference_in_changes_between_members_as_percent_of_their_mean_size": 10.6}, "r²SCAN+rVV10 against HSE06": {"on_each_member's_sign": {"agree": 6, "disagree": 0}, "on_each_pair's_order": {"agree": 14, "disagree": 0, "too_close_to_tell": 1}, "mean_difference": -0.0483, "mean_absolute_difference_as_percent_of_the_mean_size": 3.8, "mean_absolute_difference_in_changes_between_members_as_percent_of_their_mean_size": 9.2}, "RPBE against HSE06": {"on_each_member's_sign": {"agree": 6, "disagree": 0}, "on_each_pair's_order": {"agree": 14, "disagree": 0, "too_close_to_tell": 1}, "mean_difference": -0.15, "mean_absolute_difference_as_percent_of_the_mean_size": 9.9, "mean_absolute_difference_in_changes_between_members_as_percent_of_their_mean_size": 8.6}}}, {"quantity": "the reverse barrier, in eV", "methods_and_checks": [{"for": ["HCl", "HF"], "about": "Plane-wave PAW DFT, with waves that fade out about a cutoff of 510 eV and end at 561, the one k-point (¼, ¼, ¼) and 0.01 eV of Gaussian smearing. A learned potential proposed each route, and r²SCAN and HSE06 each relaxed its ends and its elastic band, unless a member's note says otherwise. The other hybrids are single points on HSE06's path, and the other functionals on r²SCAN's. Each member has its own lowest route, so the partner atoms can differ, as well as what the series changes. A route has a start and an end. Each is this route's own local minimum, with the reactants or the products side by side, and their lowest form can lie well under it. A site alone was relaxed once from the clean stack's structure, with no search for lower forms. Against 10 measured activation energies of H₂'s reaction with dangling bonds and of the H's loss, with zero-point terms, HSE06 was 0.35 eV off on average (16% of their size). That missed our marks, but beat predicting no change between like cases. The others' mean misses were: HISS 0.36 eV (17%), r²SCAN 0.39 eV (18%). At the Si and Ge of a channel, its barriers counted from H₂ in the gas were on average 0.33 eV too low (21%), and its energies to free an H atom 0.48 eV too high (18%). Some of the measured barriers count from H₂ dissolved in the oxide, which could move that first error by 0.1 eV (6%) either way. Those are all in Si, SiGe, SiC or SiO₂, and no other material's, passivant's or step's energy was checked. On SiO₂ on strained Si₀.₇₅Ge₀.₂₅(001): The disorder of so small a cell leaves a built-in field of about 0.5 V/nm in the film, in HSE06, which shifts its levels with depth. The alloy's order has two planes of pure Si and two of half Ge in turn, which a trend with depth will follow. The three planes beside interface 2 have no Ge."}, {"for": ["H₂", "H₂O", "H₂S", "NH₃"], "about": "Plane-wave PAW DFT, with waves that fade out about a cutoff of 510 eV and end at 561, the one k-point (¼, ¼, ¼) and 0.01 eV of Gaussian smearing. A learned potential proposed each route, and r²SCAN and HSE06 each relaxed its ends and its elastic band, unless a member's note says otherwise. The other hybrids are single points on HSE06's path, and the other functionals on r²SCAN's. Each member has its own lowest route, so the partner atoms can differ, as well as what the series changes. A route has a start and an end. Each is this route's own local minimum, with the reactants or the products side by side, and their lowest form can lie well under it. Against 10 measured activation energies of H₂'s reaction with dangling bonds and of the H's loss, with zero-point terms, HSE06 was 0.35 eV off on average (16% of their size). That missed our marks, but beat predicting no change between like cases. The others' mean misses were: HISS 0.36 eV (17%), r²SCAN 0.39 eV (18%). At the Si and Ge of a channel, its barriers counted from H₂ in the gas were on average 0.33 eV too low (21%), and its energies to free an H atom 0.48 eV too high (18%). Some of the measured barriers count from H₂ dissolved in the oxide, which could move that first error by 0.1 eV (6%) either way. Those are all in Si, SiGe, SiC or SiO₂, and no other material's, passivant's or step's energy was checked. On SiO₂ on strained Si₀.₇₅Ge₀.₂₅(001): The disorder of so small a cell leaves a built-in field of about 0.5 V/nm in the film, in HSE06, which shifts its levels with depth. The alloy's order has two planes of pure Si and two of half Ge in turn, which a trend with depth will follow. The three planes beside interface 2 have no Ge."}], "members": [{"member": "HCl", "HSE06": 1.72, "HISS": 1.86, "r²SCAN": 1.72, "r²SCAN+rVV10": 1.72, "RPBE": 1.65}, {"member": "HF", "note": "In r²SCAN another route's end, with the products placed otherwise, lies 0.11 eV under this one's, so the barrier from there is that much higher.", "HSE06": 1.95, "HISS": 2.12, "r²SCAN": 1.98, "r²SCAN+rVV10": 1.98, "RPBE": 1.8}, {"member": "H₂", "HSE06": 2.42, "HISS": 2.61, "r²SCAN": 2.4, "r²SCAN+rVV10": 2.4, "RPBE": 2.27}, {"member": "H₂O", "note": "In HSE06 and r²SCAN the program warned that an end may lie above its minimum, which would make the barrier from it too low. In r²SCAN another route's start, with the reactants placed otherwise, lies 0.27 eV under this one's, so the barrier from there is that much higher.", "HSE06": 1.79, "HISS": 1.97, "r²SCAN": 1.81, "r²SCAN+rVV10": 1.8, "RPBE": 1.72}, {"member": "H₂S", "note": "In r²SCAN another route's start, with the reactants placed otherwise, lies 0.14 eV under this one's, so the barrier from there is that much higher. In r²SCAN another route's end, with the products placed otherwise, lies 0.78 eV under this one's, so the barrier from there is that much higher.", "HSE06": 1.16, "HISS": 1.32, "r²SCAN": 1.05, "r²SCAN+rVV10": 1.04, "RPBE": 1.01}, {"member": "NH₃", "HSE06": 1.22, "HISS": 1.4, "r²SCAN": 1.3, "r²SCAN+rVV10": 1.27, "RPBE": 1.14}], "agreement": {"margin": 0.05, "all methods": {"on_each_member's_sign": {"agree": 6, "disagree": 0}, "on_each_pair's_order": {"agree": 15, "disagree": 0}}, "HISS against HSE06": {"on_each_member's_sign": {"agree": 6, "disagree": 0}, "on_each_pair's_order": {"agree": 15, "disagree": 0}, "mean_difference": 0.17, "mean_absolute_difference_as_percent_of_the_mean_size": 9.9, "mean_absolute_difference_in_changes_between_members_as_percent_of_their_mean_size": 3.7}, "r²SCAN against HSE06": {"on_each_member's_sign": {"agree": 6, "disagree": 0}, "on_each_pair's_order": {"agree": 15, "disagree": 0}, "mean_difference": 0.0, "mean_absolute_difference_as_percent_of_the_mean_size": 2.5, "mean_absolute_difference_in_changes_between_members_as_percent_of_their_mean_size": 13.1}, "r²SCAN+rVV10 against HSE06": {"on_each_member's_sign": {"agree": 6, "disagree": 0}, "on_each_pair's_order": {"agree": 15, "disagree": 0}, "mean_difference": -0.00833, "mean_absolute_difference_as_percent_of_the_mean_size": 2.2, "mean_absolute_difference_in_changes_between_members_as_percent_of_their_mean_size": 11.8}, "RPBE against HSE06": {"on_each_member's_sign": {"agree": 6, "disagree": 0}, "on_each_pair's_order": {"agree": 15, "disagree": 0}, "mean_difference": -0.112, "mean_absolute_difference_as_percent_of_the_mean_size": 6.5, "mean_absolute_difference_in_changes_between_members_as_percent_of_their_mean_size": 8.3}}}, {"quantity": "the reaction energy, in eV", "methods_and_checks": [{"for": ["HCl", "HF"], "about": "Plane-wave PAW DFT, with waves that fade out about a cutoff of 510 eV and end at 561, the one k-point (¼, ¼, ¼) and 0.01 eV of Gaussian smearing. A learned potential proposed each route, and r²SCAN and HSE06 each relaxed its ends and its elastic band, unless a member's note says otherwise. The other hybrids are single points on HSE06's path, and the other functionals on r²SCAN's. Each member has its own lowest route, so the partner atoms can differ, as well as what the series changes. A route has a start and an end. Each is this route's own local minimum, with the reactants or the products side by side, and their lowest form can lie well under it. A site alone was relaxed once from the clean stack's structure, with no search for lower forms. Against 10 measured activation energies of H₂'s reaction with dangling bonds and of the H's loss, with zero-point terms, HSE06 was 0.35 eV off on average (16% of their size). That missed our marks, but beat predicting no change between like cases. The others' mean misses were: HISS 0.36 eV (17%), r²SCAN 0.39 eV (18%). At the Si and Ge of a channel, its barriers counted from H₂ in the gas were on average 0.33 eV too low (21%), and its energies to free an H atom 0.48 eV too high (18%). Some of the measured barriers count from H₂ dissolved in the oxide, which could move that first error by 0.1 eV (6%) either way. Those are all in Si, SiGe, SiC or SiO₂, and no other material's, passivant's or step's energy was checked. On SiO₂ on strained Si₀.₇₅Ge₀.₂₅(001): The disorder of so small a cell leaves a built-in field of about 0.5 V/nm in the film, in HSE06, which shifts its levels with depth. The alloy's order has two planes of pure Si and two of half Ge in turn, which a trend with depth will follow. The three planes beside interface 2 have no Ge."}, {"for": ["H₂", "H₂O", "H₂S", "NH₃"], "about": "Plane-wave PAW DFT, with waves that fade out about a cutoff of 510 eV and end at 561, the one k-point (¼, ¼, ¼) and 0.01 eV of Gaussian smearing. A learned potential proposed each route, and r²SCAN and HSE06 each relaxed its ends and its elastic band, unless a member's note says otherwise. The other hybrids are single points on HSE06's path, and the other functionals on r²SCAN's. Each member has its own lowest route, so the partner atoms can differ, as well as what the series changes. A route has a start and an end. Each is this route's own local minimum, with the reactants or the products side by side, and their lowest form can lie well under it. Against 10 measured activation energies of H₂'s reaction with dangling bonds and of the H's loss, with zero-point terms, HSE06 was 0.35 eV off on average (16% of their size). That missed our marks, but beat predicting no change between like cases. The others' mean misses were: HISS 0.36 eV (17%), r²SCAN 0.39 eV (18%). At the Si and Ge of a channel, its barriers counted from H₂ in the gas were on average 0.33 eV too low (21%), and its energies to free an H atom 0.48 eV too high (18%). Some of the measured barriers count from H₂ dissolved in the oxide, which could move that first error by 0.1 eV (6%) either way. Those are all in Si, SiGe, SiC or SiO₂, and no other material's, passivant's or step's energy was checked. On SiO₂ on strained Si₀.₇₅Ge₀.₂₅(001): The disorder of so small a cell leaves a built-in field of about 0.5 V/nm in the film, in HSE06, which shifts its levels with depth. The alloy's order has two planes of pure Si and two of half Ge in turn, which a trend with depth will follow. The three planes beside interface 2 have no Ge."}], "members": [{"member": "HCl", "HSE06": -0.78, "HISS": -0.77, "r²SCAN": -0.85, "r²SCAN+rVV10": -0.86, "RPBE": -0.84}, {"member": "HF", "note": "In r²SCAN another route's end, with the products placed otherwise, lies 0.11 eV under this one's, so the barrier from there is that much higher.", "HSE06": -0.34, "HISS": -0.37, "r²SCAN": -0.46, "r²SCAN+rVV10": -0.46, "RPBE": -0.4}, {"member": "H₂", "HSE06": 0.1, "HISS": 0.1, "r²SCAN": 0.1, "r²SCAN+rVV10": 0.09, "RPBE": 0.13}, {"member": "H₂O", "note": "In HSE06 and r²SCAN the program warned that an end may lie above its minimum, which would make the barrier from it too low. In r²SCAN another route's start, with the reactants placed otherwise, lies 0.27 eV under this one's, so the barrier from there is that much higher.", "HSE06": -0.37, "HISS": -0.37, "r²SCAN": -0.42, "r²SCAN+rVV10": -0.41, "RPBE": -0.47}, {"member": "H₂S", "note": "In r²SCAN another route's start, with the reactants placed otherwise, lies 0.14 eV under this one's, so the barrier from there is that much higher. In r²SCAN another route's end, with the products placed otherwise, lies 0.78 eV under this one's, so the barrier from there is that much higher.", "HSE06": 0.07, "HISS": 0.1, "r²SCAN": 0.1, "r²SCAN+rVV10": 0.1, "RPBE": 0.04}, {"member": "NH₃", "HSE06": 0.17, "HISS": 0.14, "r²SCAN": 0.14, "r²SCAN+rVV10": 0.14, "RPBE": 0.15}], "agreement": {"margin": 0.05, "all methods": {"on_each_member's_sign": {"agree": 5, "disagree": 0, "too_close_to_tell": 1}, "on_each_pair's_order": {"agree": 11, "disagree": 0, "too_close_to_tell": 4}}, "HISS against HSE06": {"on_each_member's_sign": {"agree": 6, "disagree": 0}, "on_each_pair's_order": {"agree": 11, "disagree": 0, "too_close_to_tell": 4}, "mean_difference": -0.00333, "mean_absolute_difference_as_percent_of_the_mean_size": 5.5, "mean_absolute_difference_in_changes_between_members_as_percent_of_their_mean_size": 6.4}, "r²SCAN against HSE06": {"on_each_member's_sign": {"agree": 6, "disagree": 0}, "on_each_pair's_order": {"agree": 11, "disagree": 0, "too_close_to_tell": 4}, "mean_difference": -0.04, "mean_absolute_difference_as_percent_of_the_mean_size": 16.4, "mean_absolute_difference_in_changes_between_members_as_percent_of_their_mean_size": 14.9}, "r²SCAN+rVV10 against HSE06": {"on_each_member's_sign": {"agree": 6, "disagree": 0}, "on_each_pair's_order": {"agree": 11, "disagree": 0, "too_close_to_tell": 4}, "mean_difference": -0.0417, "mean_absolute_difference_as_percent_of_the_mean_size": 16.9, "mean_absolute_difference_in_changes_between_members_as_percent_of_their_mean_size": 14.8}, "RPBE against HSE06": {"on_each_member's_sign": {"agree": 5, "disagree": 0, "too_close_to_tell": 1}, "on_each_pair's_order": {"agree": 12, "disagree": 0, "too_close_to_tell": 3}, "mean_difference": -0.04, "mean_absolute_difference_as_percent_of_the_mean_size": 16.4, "mean_absolute_difference_in_changes_between_members_as_percent_of_their_mean_size": 12.2}}}, {"quantity": "the top's height over the separated reactants, with the site neutral, any molecule in the gas and any carrier at the band edge of Si₀.₇₅Ge₀.₂₅, in eV", "methods_and_checks": [{"for": ["HCl", "HF"], "about": "Plane-wave PAW DFT, with waves that fade out about a cutoff of 510 eV and end at 561, the one k-point (¼, ¼, ¼) and 0.01 eV of Gaussian smearing. A learned potential proposed each route, and r²SCAN and HSE06 each relaxed its ends and its elastic band, unless a member's note says otherwise. The other hybrids are single points on HSE06's path, and the other functionals on r²SCAN's. Each member has its own lowest route, so the partner atoms can differ, as well as what the series changes. A route has a start and an end. Each is this route's own local minimum, with the reactants or the products side by side, and their lowest form can lie well under it. A site alone was relaxed once from the clean stack's structure, with no search for lower forms. Against 10 measured activation energies of H₂'s reaction with dangling bonds and of the H's loss, with zero-point terms, HSE06 was 0.35 eV off on average (16% of their size). That missed our marks, but beat predicting no change between like cases. The others' mean misses were: HISS 0.36 eV (17%), r²SCAN 0.39 eV (18%). At the Si and Ge of a channel, its barriers counted from H₂ in the gas were on average 0.33 eV too low (21%), and its energies to free an H atom 0.48 eV too high (18%). Some of the measured barriers count from H₂ dissolved in the oxide, which could move that first error by 0.1 eV (6%) either way. Those are all in Si, SiGe, SiC or SiO₂, and no other material's, passivant's or step's energy was checked. On SiO₂ on strained Si₀.₇₅Ge₀.₂₅(001): The disorder of so small a cell leaves a built-in field of about 0.5 V/nm in the film, in HSE06, which shifts its levels with depth. The alloy's order has two planes of pure Si and two of half Ge in turn, which a trend with depth will follow. The three planes beside interface 2 have no Ge."}, {"for": ["H₂", "H₂O", "H₂S", "NH₃"], "about": "Plane-wave PAW DFT, with waves that fade out about a cutoff of 510 eV and end at 561, the one k-point (¼, ¼, ¼) and 0.01 eV of Gaussian smearing. A learned potential proposed each route, and r²SCAN and HSE06 each relaxed its ends and its elastic band, unless a member's note says otherwise. The other hybrids are single points on HSE06's path, and the other functionals on r²SCAN's. Each member has its own lowest route, so the partner atoms can differ, as well as what the series changes. A route has a start and an end. Each is this route's own local minimum, with the reactants or the products side by side, and their lowest form can lie well under it. Against 10 measured activation energies of H₂'s reaction with dangling bonds and of the H's loss, with zero-point terms, HSE06 was 0.35 eV off on average (16% of their size). That missed our marks, but beat predicting no change between like cases. The others' mean misses were: HISS 0.36 eV (17%), r²SCAN 0.39 eV (18%). At the Si and Ge of a channel, its barriers counted from H₂ in the gas were on average 0.33 eV too low (21%), and its energies to free an H atom 0.48 eV too high (18%). Some of the measured barriers count from H₂ dissolved in the oxide, which could move that first error by 0.1 eV (6%) either way. Those are all in Si, SiGe, SiC or SiO₂, and no other material's, passivant's or step's energy was checked. On SiO₂ on strained Si₀.₇₅Ge₀.₂₅(001): The disorder of so small a cell leaves a built-in field of about 0.5 V/nm in the film, in HSE06, which shifts its levels with depth. The alloy's order has two planes of pure Si and two of half Ge in turn, which a trend with depth will follow. The three planes beside interface 2 have no Ge."}], "members": [{"member": "HCl", "HSE06": 1.71, "HISS": 1.77, "r²SCAN": 1.38, "r²SCAN+rVV10": 1.09, "RPBE": 2.11}, {"member": "HF", "note": "In r²SCAN another route's end, with the products placed otherwise, lies 0.11 eV under this one's, so the barrier from there is that much higher.", "HSE06": 1.46, "HISS": 1.55, "r²SCAN": 1.18, "r²SCAN+rVV10": 1.03, "RPBE": 1.56}, {"member": "H₂", "HSE06": 2.67, "HISS": 2.82, "r²SCAN": 2.57, "r²SCAN+rVV10": 2.47, "RPBE": 2.76}, {"member": "H₂O", "note": "In HSE06 and r²SCAN the program warned that an end may lie above its minimum, which would make the barrier from it too low. In r²SCAN another route's start, with the reactants placed otherwise, lies 0.27 eV under this one's, so the barrier from there is that much higher.", "HSE06": 1.65, "HISS": 1.77, "r²SCAN": 1.38, "r²SCAN+rVV10": 1.17, "RPBE": 1.93}, {"member": "H₂S", "note": "In r²SCAN another route's start, with the reactants placed otherwise, lies 0.14 eV under this one's, so the barrier from there is that much higher. In r²SCAN another route's end, with the products placed otherwise, lies 0.78 eV under this one's, so the barrier from there is that much higher.", "HSE06": 2.27, "HISS": 2.38, "r²SCAN": 1.92, "r²SCAN+rVV10": 1.57, "RPBE": 2.71}, {"member": "NH₃", "HSE06": 1.57, "HISS": 1.66, "r²SCAN": 1.38, "r²SCAN+rVV10": 1.11, "RPBE": 1.96}], "agreement": {"margin": 0.05, "all methods": {"on_each_member's_sign": {"agree": 6, "disagree": 0}, "on_each_pair's_order": {"agree": 11, "disagree": 1, "too_close_to_tell": 3}}, "HISS against HSE06": {"on_each_member's_sign": {"agree": 6, "disagree": 0}, "on_each_pair's_order": {"agree": 14, "disagree": 0, "too_close_to_tell": 1}, "mean_difference": 0.103, "mean_absolute_difference_as_percent_of_the_mean_size": 5.5, "mean_absolute_difference_in_changes_between_members_as_percent_of_their_mean_size": 6.8}, "r²SCAN against HSE06": {"on_each_member's_sign": {"agree": 6, "disagree": 0}, "on_each_pair's_order": {"agree": 12, "disagree": 0, "too_close_to_tell": 3}, "mean_difference": -0.253, "mean_absolute_difference_as_percent_of_the_mean_size": 13.4, "mean_absolute_difference_in_changes_between_members_as_percent_of_their_mean_size": 20.5}, "r²SCAN+rVV10 against HSE06": {"on_each_member's_sign": {"agree": 6, "disagree": 0}, "on_each_pair's_order": {"agree": 13, "disagree": 1, "too_close_to_tell": 1}, "mean_difference": -0.482, "mean_absolute_difference_as_percent_of_the_mean_size": 25.5, "mean_absolute_difference_in_changes_between_members_as_percent_of_their_mean_size": 37.6}, "RPBE against HSE06": {"on_each_member's_sign": {"agree": 6, "disagree": 0}, "on_each_pair's_order": {"agree": 13, "disagree": 0, "too_close_to_tell": 2}, "mean_difference": 0.283, "mean_absolute_difference_as_percent_of_the_mean_size": 15.0, "mean_absolute_difference_in_changes_between_members_as_percent_of_their_mean_size": 33.6}}}, {"quantity": "the reaction energy between the separated reactants and products, in eV", "methods_and_checks": ["Plane-wave PAW DFT, with waves that fade out about a cutoff of 510 eV and end at 561, the one k-point (¼, ¼, ¼) and 0.01 eV of Gaussian smearing. A learned potential proposed each route, and r²SCAN and HSE06 each relaxed its ends and its elastic band, unless a member's note says otherwise. The other hybrids are single points on HSE06's path, and the other functionals on r²SCAN's. Each member has its own lowest route, so the partner atoms can differ, as well as what the series changes. A route has a start and an end. Each is this route's own local minimum, with the reactants or the products side by side, and their lowest form can lie well under it. A site alone was relaxed once from the clean stack's structure, with no search for lower forms. Against 10 measured activation energies of H₂'s reaction with dangling bonds and of the H's loss, with zero-point terms, HSE06 was 0.35 eV off on average (16% of their size). That missed our marks, but beat predicting no change between like cases. The others' mean misses were: HISS 0.36 eV (17%), r²SCAN 0.39 eV (18%). At the Si and Ge of a channel, its barriers counted from H₂ in the gas were on average 0.33 eV too low (21%), and its energies to free an H atom 0.48 eV too high (18%). Some of the measured barriers count from H₂ dissolved in the oxide, which could move that first error by 0.1 eV (6%) either way. Those are all in Si, SiGe, SiC or SiO₂, and no other material's, passivant's or step's energy was checked. On SiO₂ on strained Si₀.₇₅Ge₀.₂₅(001): The disorder of so small a cell leaves a built-in field of about 0.5 V/nm in the film, in HSE06, which shifts its levels with depth. The alloy's order has two planes of pure Si and two of half Ge in turn, which a trend with depth will follow. The three planes beside interface 2 have no Ge."], "members": [{"member": "HCl", "HSE06": -0.36, "HISS": -0.4, "r²SCAN": -0.6, "r²SCAN+rVV10": -0.79, "RPBE": -0.16}, {"member": "HF", "note": "In r²SCAN another route's end, with the products placed otherwise, lies 0.11 eV under this one's, so the barrier from there is that much higher.", "HSE06": -0.77, "HISS": -0.81, "r²SCAN": -0.98, "r²SCAN+rVV10": -1.03, "RPBE": -0.76}], "agreement": {"margin": 0.05, "all methods": {"on_each_member's_sign": {"agree": 2, "disagree": 0}, "on_each_pair's_order": {"agree": 1, "disagree": 0}}, "HISS against HSE06": {"on_each_member's_sign": {"agree": 2, "disagree": 0}, "on_each_pair's_order": {"agree": 1, "disagree": 0}, "mean_difference": -0.04, "mean_absolute_difference_as_percent_of_the_mean_size": 7.1, "mean_absolute_difference_in_changes_between_members_as_percent_of_their_mean_size": 0.0}, "r²SCAN against HSE06": {"on_each_member's_sign": {"agree": 2, "disagree": 0}, "on_each_pair's_order": {"agree": 1, "disagree": 0}, "mean_difference": -0.225, "mean_absolute_difference_as_percent_of_the_mean_size": 39.8, "mean_absolute_difference_in_changes_between_members_as_percent_of_their_mean_size": 7.3}, "r²SCAN+rVV10 against HSE06": {"on_each_member's_sign": {"agree": 2, "disagree": 0}, "on_each_pair's_order": {"agree": 1, "disagree": 0}, "mean_difference": -0.345, "mean_absolute_difference_as_percent_of_the_mean_size": 61.1, "mean_absolute_difference_in_changes_between_members_as_percent_of_their_mean_size": 41.5}, "RPBE against HSE06": {"on_each_member's_sign": {"agree": 2, "disagree": 0}, "on_each_pair's_order": {"agree": 1, "disagree": 0}, "mean_difference": 0.105, "mean_absolute_difference_as_percent_of_the_mean_size": 18.6, "mean_absolute_difference_in_changes_between_members_as_percent_of_their_mean_size": 46.3}}}]}